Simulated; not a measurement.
{"formula": "SrRhTeO6", "space_group": "P312", "property": "dielectric response", "method": {"name": "r²SCAN finite displacements for the vibrations and the Born charges, by forces and Berry phases, and HSE06 perturbation theory for the electronic permittivity, at 0 K, in its magnetic order and averaged over that order's domains", "program": "dft", "known_error": "In our tests of this method on magnetic insulators in which HSE06 gave a value, most of them with a U, the electronic permittivity was typically 5% from the measured one (12 crystals, whose mean errors reached 10%), and the static one typically 7% (15, many measured at room temperature, whose mean errors reached 21%), but no tested crystal had a moment on a 4d or 5d metal."}, "notes": ["Perturbation theory here doesn't take r²SCAN with spin, so the electronic permittivity is HSE06's, on the same structure.", "The indices and the reflectance, at normal incidence, hold well below the gap and above the vibrations, and the polarisability is by Clausius and Mossotti's relation. A single permittivity is a mean over directions, and the single index and the reflectance follow from the mean electronic permittivity. The principal indices are listed lowest first, and the birefringence is their spread.", "Tensors have x along a and y in the plane of a and b, and a Born tensor is that of the atom at its site's listed position, with a row for each direction of the field.", "The listed frequencies are harmonic, at Γ and transverse, with each degenerate set given once. Stability away from Γ wasn't calculated.", "The static permittivity is for a cell that keeps its shape, so it leaves out any part from a piezoelectric strain.", "The values leave out spin–orbit coupling.", "The remaining notes are on the crystal's structure and ground state.", "The magnetic orders were compared without spin–orbit coupling, which is strong on Rh, and can change which is lowest.", "r²SCAN can choose the wrong magnetic order, or give one to a crystal that really has none."], "caution": "Some of these results are doubtful; see the notes after them.", "structure": {"cell": {"a": 5.209, "c": 5.4}, "sites": [["Sr", "1a", 0, 0, 0], ["Rh", "1d", "1/3", "2/3", 0.5], ["Te", "1f", "2/3", "1/3", 0.5], ["O", "6l", 0.3778, 0.0073, 0.7012]], "relaxed_in": "r²SCAN", "starting_structure": "a calculated one, made by putting other elements into a structure from the Materials Project or the Crystallography Open Database and relaxing it with the learned potential PET-OMat"}, "values": {"static_permittivity": 9.91, "electronic_permittivity": 4.1, "ionic_permittivity": 5.81, "refractive_index": 2.03, "principal_refractive_indices": [1.74, 2.154, 2.154], "birefringence": 0.414, "reflectance_below_the_gap": 0.115, "electronic_polarisability_Å3_per_formula_unit": 15.4, "static_permittivity_tensor": [[11.5, 0, 0], [0, 11.5, 0], [0, 0, 6.73]], "electronic_permittivity_tensor": [[4.64, 0, 0], [0, 4.64, 0], [0, 0, 3.03]], "born_charges_e": [{"site": "Sr", "mean": 2.79, "tensor": [[2.45, 0, 0], [0, 2.45, 0], [0, 0, 3.48]]}, {"site": "Rh", "mean": 2.91, "tensor": [[3.5, 0, 0], [0, 3.5, 0], [0, 0, 1.73]]}, {"site": "Te", "mean": 4.96, "tensor": [[6.35, 0, 0], [0, 6.35, 0], [0, 0, 2.17]]}, {"site": "O", "mean": -1.78, "tensor": [[-1.43, 0.41, 0.43], [0.08, -2.67, -0.35], [0.47, -0.17, -1.23]]}], "infrared_active_frequencies_cm-1": [126, 142, 194, 225, 252, 300, 327, 474, 536, 554, 570, 626, 670], "permittivity_that_each_adds": [1.34, 0.93, 0.0, 0.25, 0.07, 0.98, 0.02, 1.74, 0.07, 0.0, 0.13, 0.22, 0.05], "other_optical_frequencies_cm-1": [298, 600, 672], "highest_polar_longitudinal_frequency_cm-1": 696}, "ground_state": {"method": "r²SCAN", "program": "dft", "energy_above_hull_meV_per_atom": 9, "magnetic_order": "ferromagnetic", "kind_of_order_is_decided_in_this_method": false}, "notes_on_the_results": {"notes": ["Of the 5.81 that the ions add to the mean permittivity, 1.74 comes from the vibration at 474 cm⁻¹ (kinetic energy 85% O and 13% Rh), 1.34 from that at 126 cm⁻¹ (78% Sr) and 0.98 from that at 300 cm⁻¹ (80% O and 19% Te). The polar vibrations' mean frequency, weighted by what each adds and taken over inverse squares, is 193 cm⁻¹.", "The lowest optical vibration's kinetic energy is 78% Sr, and the highest one's 100% O.", "Where the gap without exact exchange is narrow or closed, as it is here, HSE06's electronic permittivity can be far off.", "For comparison, the crystal was relaxed again and calculated wholly in PBEsol, with a U of 3.5 eV on Rh. Its volume there is 0.8% smaller. Its gap on the k-mesh is then 0.63 eV. That gives a mean electronic permittivity of 5.15 and a static one of 11.4, with the lowest vibration at 124 cm⁻¹. That relaxation, and any run in PBEsol with phonons or Berry phases, count in this record's times, but not in its values.", "The remaining notes are on the crystal's structure and ground state.", "The magnetic order is undecided, since the lowest states are too close to rank with confidence.", "A distortion to a lower symmetry strains the crystal by up to 1.4% and shifts atoms by up to 0.05 Å, which is averaged out in the structure that is given.", "Without a U, the gap in r²SCAN of a compound with moments on an open d shell can be several times too narrow."]}, "run_times": {"this_property": ["r²SCAN finite-difference Γ-point phonons with their ground state (9 atoms, 300 k-points, spin-polarised): 4.9 min on 16 vCPUs (AMD EPYC).", "r²SCAN single point with Berry-phase polarisation, 28 runs (9 atoms, 7×7×7 k-mesh, spin-polarised): 13 to 41 s each on 16 vCPUs, summing to 9.4 min.", "HSE06 single point (9 atoms, 60 k-points, spin-polarised): 33 s on 16 vCPUs (AMD EPYC).", "HSE06 DFPT permittivity and Born charges with their ground state (9 atoms, 60 k-points, further k-points of its own for the field's response, spin-polarised): 4.9 min on 16 vCPUs (AMD EPYC).", "PBEsol+U single point, 5 runs (9 atoms, spin-polarised): from 7 s (45 k-points, light settings) to 36 s (384 k-points) on 4 vCPUs (AMD EPYC), summing to 72 s.", "PBEsol+U search for the lowest filling of the orbitals, 2 runs (9 atoms, 3×3×3 k-mesh, spin-polarised, light settings): 8 to 25 s each on 4 vCPUs (AMD EPYC).", "PBEsol+U relaxation, 2 runs (9 atoms, spin-polarised): 15 s (300 k-points, 2 steps) and 19 s (144 k-points, 9 steps) on 16 vCPUs (AMD EPYC).", "PBEsol+U single point with band energies (9 atoms, 300 k-points, bands at 273 k-points, spin-polarised): 21 s on 16 vCPUs (AMD EPYC).", "PBEsol+U single point with band energies (9 atoms, 300 k-points, bands at 13 k-points, spin-polarised): 34 s on 4 vCPUs (AMD EPYC).", "PBEsol+U DFPT Γ-point phonons, permittivity and Born charges with their ground state (9 atoms, 300 k-points, further k-points of its own for the field's response, spin-polarised): 91 s on 16 vCPUs (AMD EPYC).", "Together these used 6.1 vCPU-hours."]}}